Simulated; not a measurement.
{"formula": "TaW3", "space_group": "Immm", "property": "surface energy and work function", "of": {"face": "(0 0 1)", "terminations": ["2 W, with TaW at 2.26 Å beneath it as cut", "TaW, with 2 W at 2.26 Å beneath it as cut"]}, "method": {"name": "r²SCAN on a slab", "program": "dft", "known_error": "In our r²SCAN tests, work functions were 0.2 eV too low on average and up to 0.7 (37 faces of 16 crystals), and five elements' mean surface energies within 21% of measurement; compounds' are untested."}, "notes": ["The surface stress is rough: in our test on one face of a metal, it went from 0.8 to 1.9 N/m with the mesh and the thickness.", "The cut breaks 27.7 Ta–W (2.80 to 3.17 Å) and 27.7 W–W (2.74 to 3.22 Å) bonds per nm², for the two new faces together.", "The slab's two sides differ, so its energy and stress are their means, and any pair of numbers is in the order of the terminations.", "The slab is bare and stoichiometric. A learned potential (PET-OMat) chose its cut and starting positions, from which r²SCAN relaxed it, with its middle held. A reconstruction may have been missed, and no other thickness was tried.", "The values leave out spin–orbit coupling."], "values": {"mean_surface_energy_J_per_m2": 3.37, "work_function_eV": [4.82, 4.83], "mean_tensile_surface_stress_averaged_over_directions_N_per_m": 4.6, "outer_atoms_move_out_from_slab_middle_A": [{"W": -0.06}, {"Ta": 0.0, "W": -0.1}]}, "structure": {"cell": {"a": 3.196, "b": 4.516, "c": 9.052}, "sites": [["Ta", "2a", 0, 0, 0], ["W", "2c", 0.5, 0.5, 0], ["W", "4j", 0.5, 0, 0.2535]], "relaxed_in": "r²SCAN", "starting_structure": "a calculated one from the Open Quantum Materials Database", "slab": {"atoms": 12, "thickness_A": 13.6, "surface_cell": {"a": 3.2, "b": 4.52, "gamma": 90.0}}}, "ground_state": {"method": "r²SCAN", "program": "dft", "energy_above_hull_meV_per_atom": 5, "magnetic_order": "none"}, "run_times": {"this_property": ["The learned potential PET-OMat, first guess at the structure, which DFT may not use (4 atoms): 8 s on 4 vCPUs (AMD EPYC).", "The learned potential PET-OMat, screening and relaxations of candidate slabs, 4 runs (at most 112 atoms): from 23 s (1 face) to 76 s (13 faces) on 16 vCPUs (AMD EPYC), summing to 2.8 min.", "r²SCAN relaxation in a fixed cell (12 atoms, 96 k-points, cell with vacuum, 5 steps): 53 s on 4 vCPUs (Intel Xeon Platinum 8375C).", "r²SCAN relaxation in a fixed cell (16 atoms, 84 k-points, cell with vacuum, 5 steps): 5 s on one H100 GPU.", "r²SCAN relaxation in a fixed cell, 3 runs (cell with vacuum): from 49 s (16 atoms, 84 k-points, 6 steps) to 70 s (40 atoms, 35 k-points, 6 steps) on 16 vCPUs (AMD EPYC), summing to 3.0 min.", "r²SCAN single point, 4 runs: from 23 s (12 atoms, 204 k-points, cell with vacuum) to 75 s (4 atoms, 3,060 k-points) on 4 vCPUs, summing to 2.9 min.", "r²SCAN single point (16 atoms, 187 k-points, cell with vacuum): 4 s on one H100 GPU.", "r²SCAN single point, 4 runs: from 39 s (8 atoms, 1,694 k-points) to 90 s (40 atoms, 77 k-points, cell with vacuum) on 16 vCPUs (AMD EPYC), summing to 3.8 min.", "Together these used 2.8 vCPU-hours and 9 s of an H100.", "These runs were for 5 cuts of its faces together."]}}